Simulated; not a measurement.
{"formula": "Zr4AlC2Se", "space_group": "P-6m2", "property": "Bader charges", "method": {"name": "r²SCAN, with Bader's analysis of the density", "program": "our DFT code", "known_error": "In our tests on over 100 crystals, our DFT code's and VASP's mean charges of an element differed by 0.01 e in the median, and by about 0.3 e at most, in perchlorates, where our DFT code's match a calculation with all the electrons."}, "notes": ["Sites are numbered by element in the order of the structure's list, and are given only where an element's atoms differ by 0.05 e or more.", "A Bader charge is not an oxidation state: in a salt it's usually smaller, and in an alloy it also counts how the atoms share the space.", "Our own script averages the atoms' charges, and gives any maximum of the density on a bond between two like atoms of a non-metal or metalloid to those atoms.", "Electrons between the atoms, as in an electride, count as an atom's unless the density has a maximum there."], "structure": {"cell": {"a": 3.401, "c": 13.552}, "sites": [["Zr", "2g", 0, 0, 0.3552], ["Zr", "2h", "1/3", "2/3", 0.1728], ["Al", "1a", 0, 0, 0], ["C", "2i", "2/3", "1/3", 0.2645], ["Se", "1d", "1/3", "2/3", 0.5]], "relaxed_in": "r²SCAN", "starting_structure": "a calculated one from the Open Quantum Materials Database"}, "values": {"mean_charges_e": {"Zr": 1.67, "Al": -0.95, "C": -2.21, "Se": -1.29}, "charges_of_unlike_sites_e": {"Zr1": 1.77, "Zr2": 1.57}, "mean_basin_volumes_Å3": {"Zr": 13.9, "Al": 26.8, "C": 15.1, "Se": 23.3}}, "ground_state": {"method": "r²SCAN", "program": "our DFT code", "energy_above_hull_meV_per_atom": 33, "magnetic_order": "none"}, "run_times": {"this_property": ["Our DFT code, r²SCAN single point with Bader charges (8 atoms, 900 k-points): 26 s on 4 vCPUs (AMD EPYC)."]}}